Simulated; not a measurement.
{"formula": "Cs4Ce3NdS8", "space_group": "R-3m", "property": "effective masses", "method": {"name": "r²SCAN+rVV10 without spin–orbit coupling or phonons, as the bare bands' conductivity masses, averaged over each edge's carriers at 300 K", "program": "Our DFT code and BoltzTraP2 26.3.1", "known_error": "We have no test on magnets or on bands as narrow as its holes', whose masses depend strongly on the functional, and whose real carriers often hop as small polarons."}, "notes": ["A carrier's mass is the harmonic mean over directions.", "The distance to the next band is the least at one k-point, among the states within 0.1 eV of the edge.", "A density-of-states mass is that of one band with both spins which would hold as many carriers.", "Real 4f levels, which are left out, can lie within the gap, and then take the place of a band edge.", "Spin–orbit coupling splits a degenerate valence top, and can make the holes' density-of-states mass lighter.", "The moments are held in their order, which a real crystal may have lost at 300 K. Another order, even of nearly the same energy, can halve or double a heavy mass.", "Values are capped at 50 mₑ. A heavier mass is only rough, and the interpolation's noise can make it far too light.", "The calculated cell is nearly 4 copies of a smaller one. That folds the bands, so the next band can be the same one, brought from another wavevector.", "The remaining notes are on the crystal's structure and ground state.", "Nd is calculated as trivalent, with its 4f electrons held in the core, so their moment and levels are left out. Its PAW file is pslibrary's, regenerated with an added f projector that was set by agreement with VASP.", "r²SCAN leaves the 4f electron of trivalent Ce at the Fermi level, which can make an insulator a metal. A partly filled 4f shell has several states in r²SCAN, and a calculation can end in one that is up to 0.1 eV per atom above the lowest.", "Beside the open 4f shell of trivalent Ce, Eu or Yb, the gap in r²SCAN+rVV10 usually opens at the 4f levels, and was 4 to 8 times too narrow in our tests on five oxides.", "r²SCAN+rVV10 can choose the wrong magnetic order, or give one to a crystal that really has none."], "caution": "Some of these results are doubtful; see the notes after them.", "structure": {"cell": {"a": 8.489, "c": 24.097}, "sites": [["Cs", "3a", 0, 0, 0], ["Cs", "9e", 0.5, 0, 0], ["Ce", "9d", 0.5, 0, 0.5], ["Nd", "3b", 0, 0, 0.5], ["S", "6c", 0, 0, 0.2292], ["S", "18h", 0.1673, 0.8327, 0.104]], "relaxed_in": "r²SCAN+rVV10", "starting_structure": "a calculated one from the Alexandria database"}, "values": {"electron_mass_mₑ": 0.69, "electron_masses_by_direction_mₑ": {"in the ab plane": 0.68, "along c": 0.7}, "electron_density_of_states_mass_mₑ": 0.72, "effective_density_of_conduction_states_at_300_K_per_cm3": 1.5e+19, "distance_to_the_next_conduction_band_of_its_spin_eV": 0.01, "distance_to_the_conduction_bottom_of_the_other_spin_eV": 0.08, "hole_mass_mₑ": "over 50", "hole_masses_by_direction_mₑ": {"in the ab plane": "over 50", "along c": "over 50"}, "hole_density_of_states_mass_mₑ": 21, "effective_density_of_valence_states_at_300_K_per_cm3": 2.4e+21, "distance_to_the_next_valence_band_of_its_spin_eV": 0.0, "distance_to_the_valence_top_of_the_other_spin_eV": 2.02}, "ground_state": {"method": "r²SCAN+rVV10", "program": "our DFT code", "energy_above_hull_meV_per_atom": 2, "magnetic_order_without_the_4f_moments_of_Nd": "ferromagnetic", "kind_of_order_is_decided_in_this_method": false}, "notes_on_the_results": {"notes": ["Holes: 120 mₑ in the ab plane and 1300 along c, with a harmonic mean of 170. Their density-of-states mass, that of one band with both spins which would hold as many carriers as all their valleys do, is 21.2 mₑ. Two bands of one spin meet at the edge, to within 5 meV. The other spin's edge lies about 2.02 eV lower.", "The gap of these bands, 0.60 eV, is well under HSE06's, 2.79, so their edges may be other states than the real ones, or have other shapes.", "The conduction band may be cerium's 4f, which r²SCAN misplaces.", "The remaining notes are on the crystal's structure and ground state.", "The magnetic order is undecided, since the lowest states are too close to rank with confidence.", "The magnetic order is in doubt, since the runs that ranked the orders may have filled the orbitals differently."]}, "run_times": {"this_property": ["Our DFT code, r²SCAN+rVV10 single point with band energies, 5 runs (16 atoms, 108 k-points, spin-polarised): from 1.8 min (bands at 79 k-points) to 3.6 min (bands at 320 k-points) on 16 vCPUs (Intel Xeon), summing to 14 min.", "BoltzTraP2, band interpolation and Boltzmann transport (16 atoms, 13 bands, 149 irreducible k-points): 4 s on 4 vCPUs (Intel Xeon).", "Together these used 3.7 vCPU-hours."]}}